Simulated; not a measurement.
{"formula": "RbBe2P3O10", "space_group": "C2/c", "property": "refractive index and optical absorption", "method": {"name": "r²SCAN by independent particles, moved to HSE06's gap, without excitons, local fields, phonons or spin–orbit coupling", "program": "dft", "known_error": "In our tests on 54 crystals with direct gaps over 1.2 eV, it missed the refractive index measured below the gap by 3% on average, while Abbe numbers were about a quarter too high, and absorption near the edge was often only half the measured."}, "notes": ["The onsets share the error of HSE06's gap. In our tests on 19 crystals other than halides to which it gave over 6 eV, HSE06 missed the measured gap, mostly an edge of absorption, by 0.65 eV on average, and was usually too narrow.", "The remaining notes are on the crystal's structure and ground state.", "The gap in r²SCAN is typically 20 to 30% too narrow, by our tests."], "values": {"refractive_index_at_long_wavelengths": 1.53, "electronic_permittivity": 2.33, "refractive_index_at_589_nm": 1.54, "birefringence_at_long_wavelengths": 0.006, "birefringence_at_589_nm": 0.007, "abbe_number": 92, "onset_of_direct_absorption_at_1_per_μm_eV": 8.65, "onset_above_band_gap_eV": 1.05, "onset_of_direct_absorption_at_10_per_μm_eV": 9.62, "direct_absorption_at_589_nm_per_μm": 0, "efficiency_of_an_ideal_solar_cell_0.5_μm_thick_by_direct_absorption_percent": 0.0}, "structure": {"cell": {"a": 12.213, "b": 8.715, "c": 8.956, "beta": 117.4}, "sites": [["Rb", "4e", 0, 0.2001, 0.25], ["Be", "8f", 0.2438, 0.0438, 0.0623], ["P", "4e", 0, 0.6188, 0.25], ["P", "8f", 0.1828, 0.1849, 0.7467], ["O", "8f", 0.0486, 0.2709, 0.6523], ["O", "8f", 0.106, 0.4727, 0.8763], ["O", "8f", 0.1707, 0.0675, 0.8625], ["O", "8f", 0.1955, 0.115, 0.6018], ["O", "8f", 0.2246, 0.1893, 0.1629]], "relaxed_in": "r²SCAN", "starting_structure": "a measured one from the Crystallography Open Database"}, "ground_state": {"method": "r²SCAN", "program": "dft", "energy_above_hull_meV_per_atom": 0, "magnetic_order": "none"}, "notes_on_the_results": {"notes": ["Every transition is moved up by 1.17 eV, which makes the least direct gap 7.63 eV, as in HSE06. The band gap in HSE06 is 7.60 eV, and without phonons nothing is absorbed between the two.", "The transition across r²SCAN's least direct gap, at Γ, is forbidden or nearly so: its Kane energy 2|p|²/m is under 0.01 eV. The first transition at that point whose mean Kane energy is 1 eV or more lies 1.43 eV higher.", "Direct absorption that is under 1 per μm, but can still matter in a thick piece, begins at the least direct gap of 7.63 eV.", "Some polarisation reaches 1 per μm at 8.47 eV, and at 9.01 eV all of them do, a spread of 0.54 eV. The first polarisation lies along b and the last at 42° from a, 90° apart.", "Up to 15 eV, the mean ε₂, smoothed, has a peak of 3.0 at 12.3 eV."]}, "run_times": {"this_property": ["HSE06 single point with band energies (32 atoms, 16 k-points, bands at 4 k-points): 31 s on 16 vCPUs (AMD EPYC).", "r²SCAN single point with independent-particle optics, 2 runs (32 atoms, 48 k-points): 14 s (1 k-point for the optics, 64 empty bands) and 4.5 min (99 empty bands) on 16 vCPUs (AMD EPYC).", "Together these used 84 vCPU-minutes."]}}